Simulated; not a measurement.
{"formula": "SnTe", "space_group": "Fm-3m", "property": "the gap and the moments in a hybrid functional", "method": {"name": "a hybrid functional, starting from the crystal as relaxed in r²SCAN", "program": "dft", "settings": {"hybrid": "PBE0"}, "run_in": "PBE0", "as_run": ["The DFT code calculated the crystal as relaxed in r²SCAN, with no atom moved, in PBE0, which has 25% exact exchange at every range, with the rest of exchange and correlation from PBE."], "in_general": "Bands and any moments are made self-consistent in the hybrid from the ground state's magnetic order, with atoms held and without spin–orbit coupling. The less a crystal screens, the more exact exchange it needs. In our tests against 125 nonmagnetic solids' measured gaps, HSE06 was mostly nearer where PBE0 gave under 5 eV, which averaged 0.5 too wide. PBE0 was nearer above. Beyond 6.5 eV both fell short. The DFT code gives the levels and the moments, and our own scripts find the band edges among them.", "caveats": ["Spin–orbit coupling, which is left out, may narrow this gap. In our tests on 257 tellurides, pooled over methods from PBE and r²SCAN to hybrids and G₀W₀, it took 0.2 eV off the gap in the median, and up to 0.6."]}, "notes": ["The DFT code calculated the crystal as relaxed in r²SCAN, with no atom moved, in PBE0, which has 25% exact exchange at every range, with the rest of exchange and correlation from PBE."], "structure": {"cell": {"a": 6.37}, "sites": [["Sn", "4a", 0, 0, 0], ["Te", "4b", 0.5, 0.5, 0.5]], "relaxed_in": "r²SCAN", "starting_structure": "a measured one from the Crystallography Open Database"}, "values": {"band_gap_by_PBE0_in_eV": 0.73}, "notes_on_the_results": {"notes": ["Band gap (PBE0): 0.73 eV, direct, at L. Spin–orbit coupling, which is left out, may narrow this gap. In our tests on 257 tellurides, pooled over methods from PBE and r²SCAN to hybrids and G₀W₀, it took 0.2 eV off the gap in the median, and up to 0.6. r²SCAN's own gap is 0.13 eV, and direct."]}, "run_times": {"this_calculation": ["PBE0 single point (2 atoms, 6×6×6 k-mesh): 15 s on 16 vCPUs (Intel Xeon).", "PBE0 single point with band energies, 2 runs (2 atoms, 6×6×6 k-mesh): 11 s (bands at 3 k-points) and 12 s (bands at 2 k-points) on 16 vCPUs (Intel Xeon).", "Together these used 10 vCPU-minutes."]}}